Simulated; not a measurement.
{"formula": "TiV2Pt", "space_group": "P4_2/mmc", "property": "optical response and colour of a metal", "method": {"name": "r²SCAN", "program": "dft", "known_error": "In our tests on 21 metals, its reflectance near 633 nm missed the measured one by 4 percentage points in the median, but by 19 to 28 in copper, TiN and AuAl₂, and in an earlier test by 38 in VN."}, "notes": ["The spectrum is that of independent particles, without local fields or spin–orbit coupling. The free electrons' damping isn't calculated, but taken as 0.1 eV. The transitions between bands are smeared by 0.1 eV, and their lifetimes, which would smooth peaks and dips, are left out.", "A reflectance is a flat surface's at normal incidence, and the colour is that of its mirror reflection in daylight. They and ε are means over polarisations. The film is free-standing and has that mean ε, and the sunlight is AM1.5G. The sphere is far smaller than the wavelength, and a value for a range is a mean over photon energy.", "These are the figures of the magnetic order that is given, and can change much with that order. The plasma energy and colour can be far off if the moments are false. Its magnetic order, with its orbitals, has less symmetry than the structure, and so adds to any difference between polarisations. Domains, or warmth, would average that part out.", "The lowest plasmon is taken as the first energy at which ε₁ rises through zero with an ε₂ under 2, or under 5 if that zero is sharp. The strongest peak of energy loss can lie far higher. Over 8 eV ε₁ often grazes zero, so the plasmon can be many eV wide, and another zero could have counted. Its energy hasn't been tested against measurement."], "caution": "The crystal's structure or ground state is in some doubt; see the notes after the results.", "values": {"unscreened_plasma_energy_of_free_electrons_eV": 3.08, "least_unscreened_plasma_energy_over_polarisations_eV": 2.54, "polarisation_of_plasmon_and_onset": "along c", "lowest_plasmon_eV": 10.93, "interband_onset_eV": null, "reflectance_percent": {"450 nm": 61, "550 nm": 65, "633 nm": 67, "650 nm": 68}, "permittivity_at_633_nm": {"ε1": -10, "ε2": 33}, "interband_ε2": {"0.5 eV": 95, "0.75 eV": 69, "1 eV": 54, "1.25 eV": 56, "1.5 eV": 52, "2 eV": 32, "3 eV": 14, "5 eV": 9.8}, "plasmonic_quality_−ε1/ε2_at_633_nm": 0.31, "colour_CIELAB": {"L*": 85, "a*": 0, "b*": 4, "C*": 4}, "sunlight_absorbed_by_an_opaque_piece_percent": 34, "daylight_through_a_10_nm_film_percent": 15, "width_of_hyperbolic_range_eV": 0.0, "absorption_of_a_small_sphere_in_water_um2_per_um3": {"400 to 700 nm": 12, "700 to 1350 nm": 2.7}, "mean_interband_ε2_from_800_to_2500_nm": 63}, "structure": {"cell": {"a": 4.852, "c": 4.888}, "sites": [["Ti", "2e", 0, 0, 0.25], ["V", "4k", 0.2508, 0.5, 0.5], ["Pt", "2c", 0, 0.5, 0]], "relaxed_in": "r²SCAN", "starting_structure": "a calculated one from the Open Quantum Materials Database"}, "ground_state": {"method": "r²SCAN", "program": "dft", "energy_above_hull_meV_per_atom": 16, "magnetic_order": "antiferromagnetic"}, "notes_on_the_results": {"notes": ["The free electrons' plasma energy is 3.08 eV (2.6 across c and 3.8 along c). The plasmon is given for light polarised along c, where the crystal conducts best. That polarisation's ε₁ first rises through zero at 0.99 eV, but with an ε₂ of 53 that is too damped to count as a plasmon. The lowest zero that is sharp, or has little loss, is the plasmon at 10.93 eV.", "For light polarised along c, the ε₂ of the transitions between bands is already over 1 at 0.3 eV, the lowest energy that is looked at, so no onset is given. A clear window, in which it stays under 1 just above the plasmon, is looked for only where the plasmon lies under 5 eV.", "At 633 nm, depending on the polarisation, it reflects 65% across c and 71% along c, a contrast of 7 points by the unrounded values.", "The absorption of a small sphere of it in water has no strong, clear peak between 0.5 and 5 eV, but rises to 55 μm² per μm³ by 5 eV. The sphere's plasmon needs ε₁ near −3.5 and a small ε₂.", "From 0.3 eV, the lowest energy that is looked at, to 0.99 eV, ε₁ is negative for one polarisation and positive for another, and that is the widest of several such stretches. But to count as hyperbolic it has to be larger in size than ε₂ in both, and no such range is 0.05 eV wide. Within that stretch it comes nearest at 0.30 eV, where ε is 17 + 134i across c and −38 + 171i along c.", "The remaining notes are on the crystal's structure and ground state.", "Another structure of this formula, one from OQMD in space group Ama2, lies 8 meV per atom below the crystal.", "DFT often gives a metal weak moments that the real one lacks, so this one's may not be real."]}, "run_times": {"this_property": ["r²SCAN single point with independent-particle optics (8 atoms, 686 k-points, 134 bands, k·p interpolation between the k-points, spin-polarised): 1.8 min on 16 vCPUs (AMD EPYC)."]}}